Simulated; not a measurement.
{"formula": "Ho4Po3S4", "space_group": "C2/m", "property": "orbital make-up of the electronic states", "method": {"name": "r²SCAN+rVV10, with Löwdin's projections of the states", "program": "our DFT code", "known_error": "In our tests on 61 crystals, our DFT code and VASP agreed within 0.05 eV on a centre and 1 point on a share nine times in ten, but another choice of orbitals often changes a share by 10 to 60% of itself, and typically moves a centre by 0.1 eV, or by 0.3 for an early metal's d and 0.7 for a metal's p."}, "notes": ["Our DFT code projects the states on free atoms' orbitals, made orthogonal by Löwdin's method, and our own script averages over energy, so counts and shares are approximate.", "A shell's centre is the mean energy of the middle 80% of its filled states, over all its element's atoms, and its marks are the means around their 10% and 90% points. Its count includes its share of the bonds, so a formally empty shell has one too.", "Energies are from the valence-band top, and states are counted down to −17 eV. A shell may have gaps between its marks, so its centre is a mean and needn't be a level. Weight in a distant band can pull a mark far out, and the centre too.", "The shares of the highest filled and the lowest empty state are means over any states that are degenerate with them. Those within 0.3 eV can differ, since a flatter band nearby can outweigh that state.", "The rest of the states lies in shells that aren't named, such as most elements' outer s, or in no orbital, as between the atoms. Most metals' empty p shells aren't projected on, so their neighbours' counts and shares take in part of that weight.", "The d shell of Ho is wide enough to take in part of the neighbours' states, so its weight in the filled states can be too high.", "These states are calculated without spin–orbit coupling, which would split Po 6p.", "The remaining notes are on the crystal's structure and ground state.", "Nearly all the compounds of Po from which the hull is built are copies of like elements' compounds, so a missing competing phase is likelier than usual.", "Ho is calculated as trivalent, with its 4f electrons held in the core, so their moment and levels are left out. Its PAW file is pslibrary's, regenerated with an added f projector that was set by agreement with VASP.", "Without spin–orbit coupling, the gap in r²SCAN+rVV10 of a compound of Pb, Bi or Po can be far wider than the real one, as it is in PbTe and Bi₂Te₃.", "With spin–orbit coupling a gap in r²SCAN+rVV10 is usually too narrow, so it needn't be nearer the real one than the gap without.", "The ground state's values with spin–orbit coupling are our DFT code's without it, plus the changes that VASP finds in r²SCAN, since our DFT code can't add it with our PAW files that hold 4f electrons in the core."], "caution": "The crystal's structure or ground state is in some doubt; see the notes after the results.", "values": {"filled_shells": {"Ho 5d": {"electrons_per_atom": 1.9, "centre_eV": null, "lower_mark_eV": null, "upper_mark_eV": -1.0}, "Po 6p": {"electrons_per_atom": 4.3, "centre_eV": -1.93, "lower_mark_eV": -3.8, "upper_mark_eV": -0.5}, "S 3p": {"electrons_per_atom": 4.7, "centre_eV": -2.84, "lower_mark_eV": -4.2, "upper_mark_eV": -1.3}}, "shares_within_0.3_eV_of_the_valence_band_top_percent": {"Po 6p": 79, "Ho 5d": 10, "S 3p": 8, "the rest": 3}, "shares_within_0.3_eV_of_the_conduction_band_bottom_percent": {"Po 6p": 75, "Ho 5d": 17, "S 3p": 1, "the rest": 7}, "shares_of_the_highest_filled_state_percent": {"Po 6p": 81, "Ho 5d": 9, "S 3p": 7, "the rest": 3}, "shares_of_the_lowest_empty_state_percent": {"Po 6p": 71, "Ho 5d": 22, "S 3p": 1, "the rest": 7}}, "structure": {"cell": {"a": 6.687, "b": 13.949, "c": 6.669, "beta": 102.42}, "sites": [["Ho", "8j", 0.236, 0.3374, 0.7425], ["Po", "2a", 0, 0, 0], ["Po", "4i", 0.3574, 0, 0.646], ["S", "4g", 0, 0.2794, 0], ["S", "4h", 0, 0.2124, 0.5]], "relaxed_in": "r²SCAN+rVV10", "starting_structure": "a guess, made by putting other elements into another crystal's structure, with its cell estimated from like compounds, by learned potentials and a fit to DFT's volumes"}, "ground_state": {"method": "r²SCAN+rVV10", "program": "our DFT code", "energy_above_hull_meV_per_atom": 0, "magnetic_order_without_4f_moments": "none"}, "notes_on_the_results": {"notes": ["Part of Ho 5d lies far down, among the s bands, which pull its lower mark down to −11.7 eV, and can pull its centre too, which comes out at −3.64 eV, so neither is given as a value.", "The remaining notes are on the crystal's structure and ground state.", "The ground state's band edges weren't searched for again with spin–orbit coupling, so its gap with that may be too wide."]}, "run_times": {"this_property": ["Our DFT code, r²SCAN+rVV10 single point with density of states (11 atoms, 100 k-points, 900-point k-mesh for the density of states): 41 s on 16 vCPUs (Intel Xeon)."]}}